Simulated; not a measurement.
{"formula": "CoAsO4", "space_group": "Imma", "property": "spin–orbit splittings at the band edges", "method": {"name": "r²SCAN with spin–orbit coupling", "program": "dft", "known_error": "In our tests on 11 semiconductors with no atom heavier than tellurium, r²SCAN's split-off energies were typically 5% under the measured ones (in Carrier and Wei, arXiv:cond-mat/0403409), while its gaps are usually too narrow, and its spin splittings have had only one test against measurement (Sakano et al., arXiv:1205.3005)."}, "notes": ["The bands, and so the gap, were made self-consistent with spin–orbit coupling, with no atom moved.", "The crystal has an inversion, which with time reversal keeps every level twofold, so no band's spins are split.", "Coordinates of k are in the reciprocal axes of the conventional cell.", "The remaining notes are on the crystal's structure and ground state.", "In a compound of low-spin Fe, Co or Ni without moments, the gap in r²SCAN+U can be too wide as well as too narrow."], "caution": "The crystal's structure or ground state is in some doubt; see the notes after the results.", "structure": {"cell": {"a": 5.643, "b": 5.616, "c": 7.886}, "sites": [["Co", "4c", 0.25, 0.25, 0.25], ["As", "4a", 0, 0, 0], ["O", "8h", 0, 0.0236, 0.2282], ["O", "8i", 0.2238, 0.25, 0.0076]], "relaxed_in": "r²SCAN+U (U = 2.3 eV on Co)", "starting_structure": "a calculated one from the Alexandria database"}, "values": {"r²SCAN_gap_without_the_coupling_eV": 1.96, "r²SCAN_gap_with_the_coupling_eV": 1.96, "valence_top_at": "near k = (0.5, 0.4, 0.48)", "conduction_bottom_at": "zone-boundary point k = (0, 0, 1)", "valence_spin_splitting_meV": 0, "valence_spin_splitting_coefficient_α_eV_Å": 0, "conduction_spin_splitting_meV": 0, "conduction_spin_splitting_coefficient_α_eV_Å": 0}, "ground_state": {"method": "r²SCAN+U", "program": "dft", "energy_above_hull_meV_per_atom": 86, "magnetic_order": "none"}, "notes_on_the_results": {"notes": ["Without the coupling, neither edge is a threefold level that lies clear of the other bands, so no split-off energy is given.", "The remaining notes are on the crystal's structure and ground state.", "Another structure of this formula, one built by analogy with a form of RhAsO₄, in space group I4_1md, lies 57 meV per atom below the crystal."]}, "run_times": {"this_property": ["r²SCAN single point, 2 runs (12 atoms): 6 s (4×4×4 k-mesh) and 10 s (300 k-points) on 4 vCPUs (Intel Xeon).", "r²SCAN single point with band energies, 2 runs (12 atoms, 4×4×4 k-mesh): 6 s (bands at 21 k-points) and 11 s (bands at 96 k-points) on 4 vCPUs (Intel Xeon).", "r²SCAN+SOC single point with band energies (12 atoms, 4×4×4 k-mesh, with a search for the band edges over many further k-points): 7 s on 16 vCPUs (Intel Xeon).", "Together these used 4.1 vCPU-minutes."]}}